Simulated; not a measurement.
{"formula": "Bi3ScSe6", "space_group": "P2_1/m", "property": "Bader charges", "method": {"name": "r²SCAN+rVV10, with Bader's analysis of the density", "program": "our DFT code", "known_error": "In our tests on over 100 crystals, our DFT code's and VASP's mean charges of an element differed by 0.01 e in the median, and by about 0.3 e at most, in perchlorates, where our DFT code's match a calculation with all the electrons."}, "notes": ["Sites are numbered by element in the order of the structure's list, and are given only where an element's atoms differ by 0.05 e or more.", "A Bader charge is not an oxidation state: in a salt it's usually smaller, and in an alloy it also counts how the atoms share the space.", "Our own script averages the atoms' charges, and gives any maximum of the density on a bond between two like atoms of a non-metal or metalloid to those atoms.", "The values leave out spin–orbit coupling.", "The remaining notes are on the crystal's structure and ground state.", "The ground state's band edges weren't searched for again with spin–orbit coupling, so its gap with that may be too wide. The ground state's two gaps alone don't show whether spin–orbit coupling has inverted the bands.", "Without spin–orbit coupling, the gap in r²SCAN+rVV10 of a compound of Pb, Bi or Po can be far wider than the real one, as it is in PbTe and Bi₂Te₃.", "With spin–orbit coupling a gap in r²SCAN+rVV10 is usually too narrow, unless the bands are inverted, so it needn't be nearer the real one than the gap without."], "structure": {"cell": {"a": 11.998, "b": 4.002, "c": 11.853, "beta": 106.01}, "sites": [["Bi", "2e", 0.018, 0.25, 0.3062], ["Bi", "2e", 0.4102, 0.25, 0.8518], ["Bi", "2e", 0.6626, 0.25, 0.5791], ["Sc", "2e", 0.8193, 0.25, 0.9659], ["Se", "2e", 0.0402, 0.25, 0.9043], ["Se", "2e", 0.2102, 0.25, 0.2216], ["Se", "2e", 0.3768, 0.25, 0.0726], ["Se", "2e", 0.4082, 0.25, 0.5886], ["Se", "2e", 0.7534, 0.25, 0.1869], ["Se", "2e", 0.8786, 0.25, 0.5279]], "relaxed_in": "r²SCAN+rVV10", "starting_structure": "a calculated one from the Alexandria database"}, "values": {"mean_charges_e": {"Bi": 1.12, "Sc": 1.8, "Se": -0.86}, "charges_of_unlike_sites_e": {"Bi1": 1.12, "Bi2": 1.09, "Bi3": 1.14, "Se1": -1.05, "Se2": -0.91, "Se3": -0.93, "Se4": -0.76, "Se5": -0.8, "Se6": -0.71}, "mean_basin_volumes_Å3": {"Bi": 24.6, "Sc": 11.7, "Se": 31.3}}, "ground_state": {"method": "r²SCAN+rVV10", "program": "our DFT code", "energy_above_hull_meV_per_atom": 85, "magnetic_order": "none"}, "run_times": {"this_property": ["Our DFT code, r²SCAN+rVV10 single point with Bader charges (20 atoms, 80 k-points): 31 s on 16 vCPUs (AMD EPYC)."]}}